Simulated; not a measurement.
{"formula": "Sc4TiN5", "space_group": "I4/mmm", "property": "orbital make-up of the electronic states", "method": {"name": "r²SCAN, with Löwdin's projections of the states", "program": "our DFT code", "known_error": "In our tests on 61 crystals, our DFT code and VASP agreed within 0.05 eV on a centre and 1 point on a share nine times in ten, but another choice of orbitals often changes a share by 10 to 60% of itself, and typically moves a centre by 0.1 eV, or by 0.3 for an early metal's d and 0.7 for a metal's p."}, "notes": ["Our DFT code projects the states on free atoms' orbitals, made orthogonal by Löwdin's method, and our own script averages over energy, so counts and shares are approximate.", "A shell's centre is the mean energy of the middle 80% of its filled states, over all its element's atoms, and its marks are the means around their 10% and 90% points. Its count includes its share of the bonds, so a formally empty shell has one too.", "What a shell has below the lowest energy that is counted, as in the 2s bands of N, O and F, is left out, so its count can be short.", "Energies are from the Fermi level, and states are counted down to −12 eV. A shell may have gaps between its marks, so its centre is a mean and needn't be a level. Weight in a distant band can pull a mark far out, and the centre too.", "Densities of states are of both spins, and are converged to about 5%, except beside narrow peaks and in dips. Those at the Fermi level are averaged over about 0.1 eV, so beside a steep edge they take in its tail.", "The rest of the states lies in shells that aren't named, such as most elements' outer s, or in no orbital, as between the atoms. Most metals' empty p shells aren't projected on, so their neighbours' counts and shares take in part of that weight.", "The d shell of Sc is wide enough to take in part of the neighbours' states, so its weight in the filled states and at the Fermi level can be too high."], "values": {"filled_shells": {"Sc 3d": {"electrons_per_atom": 1.4, "centre_eV": -3.78, "lower_mark_eV": -5.4, "upper_mark_eV": -2.1}, "Ti 3d": {"electrons_per_atom": 2.3, "centre_eV": -3.84, "lower_mark_eV": -5.7, "upper_mark_eV": -0.5}, "N 2p": {"electrons_per_atom": 4.2, "centre_eV": -3.93, "lower_mark_eV": -5.5, "upper_mark_eV": -2.6}}, "states_at_the_fermi_level_per_eV_per_atom": 0.15, "mean_states_per_eV_per_atom_in_ranges_from_the_fermi_level": {"−1.5 to 0 eV": 0.069, "−0.3 to 0 eV": 0.14, "0 to 0.3 eV": 0.18, "0 to 1.5 eV": 0.34}, "shares_at_the_fermi_level_percent": {"Ti 3d": 46, "Sc 3d": 35, "N 2p": 17, "the rest": 2}, "states_at_the_fermi_level_per_eV_per_atom_of_its_element": {"Sc 3d": 0.14, "Ti 3d": 0.71, "N 2p": 0.053}}, "structure": {"cell": {"a": 3.143, "c": 22.159}, "sites": [["Sc", "4e", 0, 0, 0.1994], ["Sc", "4e", 0, 0, 0.4021], ["Ti", "2a", 0, 0, 0], ["N", "2b", 0, 0, 0.5], ["N", "4e", 0, 0, 0.0952], ["N", "4e", 0, 0, 0.3009]], "relaxed_in": "r²SCAN", "starting_structure": "a calculated one from the Alexandria database"}, "ground_state": {"method": "r²SCAN", "program": "our DFT code", "energy_above_hull_meV_per_atom": 15, "magnetic_order": "none"}, "notes_on_the_results": {"notes": ["Within 1.5 eV of the Fermi level the density of states, per eV and atom and averaged over about 0.1 eV, is highest (0.73) at the upper end of that range. Within 1.5 eV of the Fermi level it is lowest (0.021) at −1.15 eV."]}, "run_times": {"this_property": ["Our DFT code, r²SCAN single point with density of states (10 atoms, 11×11×11 k-mesh, 21×21×21 k-mesh for the density of states): 21 s on 16 vCPUs (AMD EPYC)."]}}